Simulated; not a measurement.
{"formula": "ScHf2Al2", "space_group": "P4/mbm", "property": "plasma frequency and Fermi velocity", "method": {"name": "r²SCAN", "program": "The DFT code and BoltzTraP2 26.3.1", "known_error": "In our tests on 28 metals, its plasma frequencies missed the measured ones by 13% in the median and were mostly too high, most of all in the magnets Fe and FeSn, at 1.7 and 2.6 times the measured."}, "notes": ["BoltzTraP2 interpolated the bands from 270 irreducible k-points. The sums over the Fermi surface are at 300 K, without spin–orbit coupling. The plasma frequency is Drude's, unscreened. All electrons are taken to have one mean free path λ, which isn't calculated. Correlations that make electrons heavier are left out.", "These are the figures of the magnetic order that is given, and can change much with that order."], "caution": "The crystal's structure or ground state is in some doubt; see the notes after the results.", "structure": {"cell": {"a": 7.681, "c": 3.407}, "sites": [["Sc", "2a", 0, 0, 0], ["Hf", "4h", 0.1757, 0.6757, 0.5], ["Al", "4g", 0.379, 0.879, 0]], "relaxed_in": "r²SCAN", "starting_structure": "a calculated one from the Alexandria database"}, "values": {"plasma_frequency_eV": 3.85, "rms_fermi_velocity_1e5_m_per_s": 3.63, "resistivity_times_mean_free_path_1e-16_ohm_m2": 13.4, "lowest_plasma_frequency_eV": 2.53, "highest_plasma_frequency_eV": 5.63, "resistivity_times_mean_free_path_along_best_axis_1e-16_ohm_m2": 7.13, "resistivity_times_mean_free_path_along_worst_axis_1e-16_ohm_m2": 24.0, "spin_polarisation_of_current_percent": 12}, "ground_state": {"method": "r²SCAN", "program": "dft", "energy_above_hull_meV_per_atom": 85, "magnetic_order": "ferromagnetic", "kind_of_order_is_decided_in_this_method": false}, "notes_on_the_results": {"notes": ["The plasma frequency is 2.53 eV in the ab plane and 5.63 along c, with a root mean square of 3.85.", "The resistivity times λ is 24.0 × 10⁻¹⁶ Ω m² in the ab plane and 7.13 along c, with a harmonic mean of 13.4.", "The mean plasma frequency is 2.89 eV for the majority spin and 2.55 eV for the minority spin, which add in squares. In these sums the two spins have 0.46 and 0.40 states per eV and atom, with root-mean-square velocities of 3.71 and 3.53 × 10⁵ m/s. With one relaxation time, the current's spin polarisation is 12%, in favour of the majority spin.", "The remaining notes are on the crystal's structure and ground state.", "The magnetic order is undecided, since a rougher run with opposed spins, which are slight within the atomic spheres, ended near or below parallel spins and wasn't followed up. DFT often gives a metal weak moments that the real one lacks, so this one's may not be real."]}, "run_times": {"this_property": ["r²SCAN single point with band energies, 5 runs (10 atoms, 450 k-points, spin-polarised): from 14 s (bands at 48 k-points) to 28 s (bands at 320 k-points) on 16 vCPUs (AMD EPYC), summing to 1.8 min.", "BoltzTraP2, band interpolation and Boltzmann transport, 3 runs (10 atoms, 18 bands): from 6 s (48 irreducible k-points) to 7 s (270 irreducible k-points) on 4 vCPUs (Intel Xeon), summing to 19 s.", "Together these used 29 vCPU-minutes."]}}